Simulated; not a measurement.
{"formula": "LaYPtAu", "space_group": "Amm2", "property": "orbital make-up of the electronic states", "method": {"name": "r²SCAN, with Löwdin's projections of the states", "program": "our DFT code", "known_error": "In our tests on 61 crystals, our DFT code and VASP agreed within 0.05 eV on a centre and 1 point on a share nine times in ten, but another choice of orbitals often changes a share by 10 to 60% of itself, and typically moves a centre by 0.1 eV, or by 0.3 for an early metal's d and 0.7 for a metal's p."}, "notes": ["Our DFT code projects the states on free atoms' orbitals, made orthogonal by Löwdin's method, and our own script averages over energy, so counts and shares are approximate.", "A shell's centre is the mean energy of the middle 80% of its filled states, over all its element's atoms, and its marks are the means around their 10% and 90% points. Its count includes its share of the bonds, so a formally empty shell has one too.", "Energies are from the Fermi level, and states are counted down to −12 eV, or −17 for La 5d and Y 4d. A shell may have gaps between its marks, so its centre is a mean and needn't be a level. Weight in a distant band can pull a mark far out, and the centre too.", "Densities of states are of both spins, and are converged to about 5%, except beside narrow peaks and in dips. Those at the Fermi level are averaged over about 0.1 eV, so beside a steep edge they take in its tail.", "The rest of the states lies in shells that aren't named, such as most elements' outer s, or in no orbital, as between the atoms. Most metals' empty p shells aren't projected on, so their neighbours' counts and shares take in part of that weight.", "The d shells of La and Y are wide enough to take in part of the neighbours' states, so their weight in the filled states and at the Fermi level can be too high.", "The f shell of La is empty in the free atom, so its count is mixed in from other states, and its weight in the filled states and at the Fermi level depends much on the projection.", "These states are calculated without spin–orbit coupling, which would split Au 5d and Pt 5d."], "structure": {"cell": {"a": 4.718, "b": 3.905, "c": 10.733}, "sites": [["La", "2a", 0, 0, 0], ["Y", "2b", 0.5, 0, 0.2748], ["Pt", "2a", 0, 0, 0.7286], ["Au", "2b", 0.5, 0, 0.5561]], "relaxed_in": "r²SCAN", "starting_structure": "a calculated one from the Alexandria database"}, "values": {"filled_shells": {"La 5d": {"electrons_per_atom": 2.3, "centre_eV": -2.67, "lower_mark_eV": -5.6, "upper_mark_eV": -0.3}, "La 4f": {"electrons_per_atom": 0.2, "centre_eV": -2.42, "lower_mark_eV": -5.4, "upper_mark_eV": -0.2}, "Y 4d": {"electrons_per_atom": 1.9, "centre_eV": -2.35, "lower_mark_eV": -5.5, "upper_mark_eV": -0.2}, "Pt 5d": {"electrons_per_atom": 9.0, "centre_eV": -3.24, "lower_mark_eV": -4.4, "upper_mark_eV": -2.5}, "Au 5d": {"electrons_per_atom": 9.5, "centre_eV": -5.36, "lower_mark_eV": -5.8, "upper_mark_eV": -4.2}}, "states_at_the_fermi_level_per_eV_per_atom": 0.65, "mean_states_per_eV_per_atom_in_ranges_from_the_fermi_level": {"−1.5 to 0 eV": 0.47, "−0.3 to 0 eV": 0.63, "0 to 0.3 eV": 0.73, "0 to 1.5 eV": 0.84}, "shares_at_the_fermi_level_percent": {"La 5d": 34, "Y 4d": 29, "Pt 5d": 4, "La 4f": 4, "Au 5d": 2, "the rest": 27}, "states_at_the_fermi_level_per_eV_per_atom_of_its_element": {"La 5d": 0.88, "La 4f": 0.1, "Y 4d": 0.77, "Pt 5d": 0.11, "Au 5d": 0.049}}, "ground_state": {"method": "r²SCAN", "program": "our DFT code", "energy_above_hull_meV_per_atom": 37, "magnetic_order": "none"}, "notes_on_the_results": {"notes": ["Within 1.5 eV of the Fermi level the density of states, per eV and atom and averaged over about 0.1 eV, is highest (1.39) at the upper end of that range. Within 1.5 eV of the Fermi level it is lowest (0.15) at the lower end of that range."]}, "run_times": {"this_property": ["Our DFT code, r²SCAN single point with density of states (4 atoms, 800 k-points, 4,536-point k-mesh for the density of states): 31 s on 16 vCPUs (AMD EPYC)."]}}